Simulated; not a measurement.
{"film": "amorphous In–Ga–Zn oxide (In:Ga:Zn = 3:1:2)", "defect": "one H in an oxygen vacancy", "method": "Plane-wave PAW DFT in VASP 6.6.1, with the potentials In_d, Ga_d_GW, Zn, O and H, at 450 eV, in a periodic amorphous cell of about 72 metal atoms, made self-consistent at the one k-point (¼, ¼, ¼). Each run begins with a rough one in PBEsol, which in a charged cell gives a BRMIX warning, as it starts from neutral atoms. Every run is a single point at a structure that r²SCAN relaxed in our DFT code, in a cell that a learned potential had quenched. A defect's structure is a minimum from a search about one site. It needn't be the lowest there, nor its charge the stable one. The cell has one defect for about 100 O, and a uniform background cancels any charge. Its O are matched to the perfect film's by the least movement, which also names any vacant site, and a distance from the defect is from the nearest of that site and its H. r²SCAN and LAK are meta-GGAs, and HSE06 is a screened hybrid. A quadrupole coupling, as NMR sees it, is C_Q = eQV_zz/h, where V_zz is the largest principal value in size of the electric field gradient at the nucleus, with the atoms at rest and no spin. η is that tensor's asymmetry, from 0 to 1, and near 1 the sign of C_Q means little. Q is 2.85783 for ²H, −25.58 for ¹⁷O, 772 for ¹¹⁵In, 107 for ⁷¹Ga and 122 for ⁶⁷Zn, in mb (Pyykkö, Mol. Phys. 116, 1328, 2018), the last good to 8%. The cores are frozen, so their polarisation is left out. The atoms described are any H, any hydroxyl's O, the nearest metal to any H on metal and, where electrons are trapped, the nearby metal or pair of metals whose spheres gain most s electrons in r²SCAN. Beside an H, those must also match the metals that hold the electrons in our DFT code. If that leaves no O or no metal, the most changed one is added, which is that within 4 Å whose 1s level the defect moves most, up or down. In, Ga and Zn count as bonded to O within 2.65, 2.35 and 2.5 Å, and to H within 2.45, 2.2 and 2.25, and H to O within 1.3.", "film's_making": "The film is modelled by 7 cubic, periodic and stoichiometric cells of 168 atoms, with no surface and no hydrogen of their own. A learned potential cooled each from a melt, at 10 K/ps from 1,900 to 700 K, at no pressure. 1 more of this film's cells was dropped for beginning to crystallise. r²SCAN relaxed the cells to zero pressure, though a cube keeps a shear stress of about 1 GPa, and aged them: it put a vacancy (neutral, and +2) or a proton at each O, or a hydride beside each metal atom, relaxed, undid that and relaxed again, and kept any form that was over 0.04 eV lower with no O–O or metal–metal bond. A wider search can still find lower ones. A sputtered or ALD film isn't made so, and its structure may differ.", "known_errors": "Against PySCF's r²SCAN with all electrons in 11 small molecules, the gradients at In, Ga and Zn were on average 10 to 12% too small with the usual potentials, and 2 to 4% with semicore ones, which free the next s and p shells. With either they were about 4% too small at O, and 3% too large at H. In four cells of amorphous InGaZnO₄, semicore potentials raised In's by 10%, Ga's by 9% and Zn's by 4%. No value here is corrected for that. In five defects' cells with the usual potentials, a cutoff of 600 eV or four k-points moved an element's in r²SCAN by under 1% on average. No larger cell was tried, and no second code has repeated a film.", "lab_check": "Against seven measured couplings of Zn, Ga and O in crystalline oxides and hydroxides, r²SCAN's median miss was 20%, which misses our bar of 15%, LAK's 20% and HSE06's 18%. r²SCAN's were 20 to 26% too small at three Ga, 43% at the one Zn, and up to 17% too large at three O. With semicore potentials, which we tried afterwards, its median miss was 18%. We found none at In or H, or in a film.", "series": "Quadrupole couplings: single H atoms in oxygen vacancies in amorphous In–Ga–Zn oxide (In:Ga:Zn = 3:1:2)", "cell": {"name": "cell 4, site 73, from a later search", "atoms_with_no_defect": "In36 Ga12 Zn24 O96", "side_Å": 12.93, "film's_density_g/cm³": 6.19}, "charge": "−1", "hydrogen_is": "H on metal", "metals_about_the_vacant_site_in_the_perfect_film": "In2GaZn", "atoms_within_4_Å_of_the_defect_or_described_below,_by_their_numbers_in_this_cell,_xyz_in_Å": "the vacant site: -0.10 1.98 2.03; H 167: 0.00 0.00 0.00; In 24: 1.36 1.86 1.96; Zn 67: -0.66 0.50 -1.43; Zn 49: -1.10 0.11 1.51; In 3: -1.25 2.81 0.50; Ga 45: -1.15 2.90 3.71; O 161: -0.08 -1.53 1.83; Ga 37: 1.62 -1.65 0.93; O 96: -0.50 1.31 4.43; O 155: -2.43 3.00 2.40; O 131: 0.07 4.23 3.47; O 156: -2.50 1.01 0.49; O 87: -0.39 2.39 -1.33; O 115: -2.13 -1.72 -0.68; O 143: 2.50 -1.18 -0.60; Ga 41: -1.10 -2.61 0.52; O 82: 0.15 -0.59 -2.82; O 141: 2.32 -0.03 1.89; O 137: 2.30 2.24 3.98; Ga 46: 1.71 -1.33 -2.27; O 153: 0.25 4.63 0.28; O 110: 0.47 -3.17 -0.17; O 76: 2.59 2.22 0.16; Ga 47: 0.25 5.34 2.00; O 148: -2.62 -0.39 2.90; O 118: -2.19 0.43 -2.82; Zn 65: -1.94 -1.54 -2.68; Zn 57: -3.78 1.12 1.99; Zn 69: -3.71 -0.73 -0.14; In 18: 3.80 0.41 0.33; In 33: 1.39 0.99 5.53; In 6: 1.39 3.38 -1.46", "about_this_form": ["A wider search in r²SCAN has since found a lower form at this site and charge.", "The perfect film here is a lower form of the cell, to which the search for this defect led.", "Its H is bonded as at charge +1, and metals nearby trap the two further electrons. Except in Ga-rich films with no In, such forms nearly always lie over their site's form at +1 in HSE06, even with the Fermi level at the conduction edge."], "nuclei": [{"nucleus": "²H of atom 167", "is": "an H on metal", "neighbours_(and_how_many_O_each_metal_has)": "Zn at 1.65 Å (3 O), Zn at 1.87 Å (3 O); nearest O at 2.39 and 2.74 Å", "C_Q_MHz": {"r²SCAN": 0.048, "LAK": 0.049, "HSE06": 0.049}, "η": {"r²SCAN": 0.47, "LAK": 0.48, "HSE06": 0.49}}, {"nucleus": "¹⁷O of atom 96", "is": "the most changed O within 4 Å", "neighbours_(and_how_many_O_each_metal_has)": "Ga at 1.87 Å (4 O), In at 2.10 Å (5 O), In at 2.21 Å (6 O)", "from_the_defect_Å": 2.52, "in_the_perfect_film": "Ga at 1.91 Å (5 O), In at 2.07 Å (5 O), In at 2.18 Å (6 O)", "moved_from_there_Å": 0.25, "in_the_perfect_film_in_r²SCAN": {"C_Q_MHz": 5.05, "η": 0.28}, "C_Q_MHz": {"r²SCAN": 4.8, "LAK": 4.53, "HSE06": 5.06}, "η": {"r²SCAN": 0.5, "LAK": 0.53, "HSE06": 0.46}}, {"nucleus": "⁶⁷Zn of atom 67", "is": "the nearest metal to an H on metal", "neighbours": "O at 1.91, 1.95 and 2.07 Å; H at 1.65 Å; nearest metal Zn at 2.72 Å", "from_the_defect_Å": 1.65, "in_the_perfect_film": "O at 1.90, 1.92, 2.02 and 2.07 Å; nearest metal Zn at 2.65 Å", "moved_from_there_Å": 0.34, "in_the_perfect_film_in_r²SCAN": {"C_Q_MHz": 21.8, "η": 0.81}, "C_Q_MHz": {"r²SCAN": 27.1, "LAK": 27.8, "HSE06": 27.8}, "η": {"r²SCAN": 0.28, "LAK": 0.26, "HSE06": 0.27}}, {"nucleus": "¹¹⁵In of atom 24", "is": "a metal with a share of the trapped electrons", "neighbours": "O at 2.12, 2.22 and 2.26 Å; nearest metal Zn at 3.05 Å", "from_the_defect_Å": 1.47, "in_the_perfect_film": "O at 2.08, 2.09, 2.09, 2.16 and 2.47 Å; nearest metal In at 3.14 Å", "moved_from_there_Å": 0.69, "s_electrons_gained_in_r²SCAN": 0.18, "in_the_perfect_film_in_r²SCAN": {"C_Q_MHz": -217, "η": 0.43}, "C_Q_MHz": {"r²SCAN": -295, "LAK": -308, "HSE06": -314}, "η": {"r²SCAN": 0.5, "LAK": 0.45, "HSE06": 0.51}}], "other_atoms_within_4_Å": {"columns": "the atom (and its neighbours), its distance from the defect in Å, C_Q in MHz in the perfect film in r²SCAN, the same here in r²SCAN, LAK and HSE06, and η here in r²SCAN", "rows": ["Zn 49 (3 O and 1 H, was 4 O) 1.87 16.9 35.2 35.4 35.5 0.70", "In 3 (5 O, was 6 O) 2.09 193 170 166 178 0.82", "Ga 45 (4 O, was 5 O) 2.18 -2.3 13.2 13.3 13.7 0.17", "O 161 (InGa2Zn) 2.39 3.03 2.52 2.42 2.62 0.94", "Ga 37 (5 O) 2.49 -23.8 -23.6 -23.8 -24.4 0.40", "O 155 (In2GaZn) 2.57 2.54 -2.53 -2.47 -2.64 0.35", "O 131 (InGa2) 2.68 5.23 5.23 4.92 5.45 0.85", "O 156 (InZn3, was InZn4) 2.74 0.74 -2.03 -1.85 -2.18 0.77", "O 87 (In2Zn) 2.77 4.46 3.54 3.24 3.80 0.84", "O 115 (GaZn2) 2.82 -4.73 5.01 4.74 5.12 0.85", "O 143 (InGa2) 2.83 3.93 4.06 3.73 4.30 0.71", "Ga 41 (4 O) 2.88 36.2 33.3 33.7 34.5 0.09", "O 82 (GaZn3, was GaZn2) 2.88 -3.94 -3.57 -3.38 -3.76 0.52", "O 141 (In3Ga) 3.00 -2.29 -1.14 -1.11 -1.21 0.90", "O 137 (In4) 3.11 -1.96 1.86 1.78 1.95 0.87", "Ga 46 (4 O) 3.14 -19.0 -15.2 -15.3 -16.0 0.43", "O 153 (In3Ga) 3.20 -3.02 -2.81 -2.73 -2.90 0.45", "O 110 (Ga2Zn2, was Ga2Zn) 3.21 3.48 2.32 2.20 2.42 0.73", "O 76 (In3Zn) 3.29 3.45 2.82 2.55 3.06 0.42", "Ga 47 (4 O) 3.38 23.8 22.6 22.9 23.5 0.37", "O 148 (In2Zn2) 3.57 -2.95 -3.01 -2.90 -3.15 0.71", "O 118 (GaZn3) 3.60 -2.84 -3.06 -2.92 -3.22 0.44", "Zn 65 (5 O) 3.65 -21.6 -26.3 -26.6 -27.2 0.56", "Zn 57 (5 O) 3.78 18.3 -24.0 -24.4 -24.8 0.80", "Zn 69 (5 O) 3.78 -23.7 -24.9 -25.3 -25.6 0.40", "In 18 (6 O) 3.84 185 201 198 210 0.30", "In 33 (6 O) 3.93 246 237 235 250 0.42", "In 6 (6 O) 3.93 -368 390 385 411 0.89"]}, "run_times": ["r²SCAN ground state, with core levels and field gradients, in VASP, 2 runs (168 atoms): 812 to 865 s each on 16 vCPUs (AMD EPYC).", "LAK ground state, with core levels and field gradients, in VASP (168 atoms): 580 s on 16 vCPUs (Intel Xeon).", "HSE06 ground state, with core levels and field gradients, in VASP (168 atoms): 2,820 s on 16 vCPUs (AMD EPYC)."]}